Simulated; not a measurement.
{"formula": "Ga2GeSe", "space_group": "I-42d", "property": "large polarons", "method": {"name": "r²SCAN, by Fröhlich's model and Feynman's solution of it, from the band masses, the Born charges and the vibrations at Γ", "program": "dft", "known_error": "In our tests on six simple semiconductors and halides, the electrons' coupling lay within 20% of the value that follows from measurements in five (listed by Devreese, arXiv:cond-mat/0004497) and was half of it in CuCl (whose measured phonon we took from memory), and holes, edges of d or f bands and compounds of Pb, Bi or Po weren't tested."}, "notes": ["Spin–orbit coupling is left out. Where an edge is made of the levels of Se, other than s levels, it can change that carrier's mass severalfold, and the other values change with the mass.", "Masses are in electron masses, at the polar phonons' energy from each band edge, and α is the Fröhlich coupling. The model leaves out short-range forces, which can trap a carrier whatever its α."], "caution": "Some of these results are doubtful; see the notes after them.", "structure": {"cell": {"a": 5.728, "c": 11.581}, "sites": [["Ga", "8d", 0.2283, 0.25, 0.125], ["Ge", "4a", 0, 0, 0], ["Se", "4b", 0, 0, 0.5]], "relaxed_in": "r²SCAN", "starting_structure": "a calculated one from the Alexandria database"}, "values": {"electron_frohlich_coupling": 0.097, "electron_polaron_binding_meV": 2.6, "electron_polaron_mass_m_e": 0.056, "hole_frohlich_coupling": 0.332, "hole_polaron_binding_meV": 8.7, "hole_polaron_mass_m_e": 0.55, "mean_longitudinal_polar_phonon_meV": 26}, "ground_state": {"method": "r²SCAN", "program": "dft", "energy_above_hull_meV_per_atom": 0, "magnetic_order": "none"}, "notes_on_the_results": {"notes": ["ε∞ is 12.32 and ε₀ is 15.9, and 1/ε∞ − 1/ε₀, as a mean over directions, is 0.0183. The longitudinal polar modes that screen most lie between 22 and 36 meV.", "Electrons, at Γ: the conductivity mass is 0.056, and α uses ⟨√m⟩² = 0.054. Summed over the polar modes, α is 0.10, and with a mean phonon of 26 meV the length √(ħ/2mω) is 51.8 Å. The polaron is bound by 2.6 meV, and its mass is 0.056.", "Holes, at Γ: the conductivity mass is 0.52, and α uses ⟨√m⟩² = 0.63, over 3 bands. Summed over the polar modes, α is 0.33, and with a mean phonon of 26 meV the length √(ħ/2mω) is 15.2 Å. The polaron is bound by 8.7 meV, and its mass is 0.55. By direction and band, the masses run from about 0.046 to 11 or more, so one mass stands for them only roughly.", "Each band within 0.12 eV of an edge is calculated out to 0.4 Å⁻¹ from it, and interpolated smoothly between the calculated directions. The conductivity mass is from the carriers' mean squared speed in those bands, by Boltzmann's weights. Their kT is set to two fifths of the phonons' energy, so that a parabolic band's current would be carried at that energy.", "For the coupling and the range of masses, a band is taken as a parabola in each direction, which understates α and the polaron's mass where it flattens further out. Where it doesn't reach the phonons' energy, the parabola is fitted where it comes nearest to that, and is rough. In the coupling, a split-off band counts by its Boltzmann factor at 300 K, or is left out if it's over 0.04 eV away and flat in some direction. A polaron's mass is the conductivity mass times the factor that Feynman's whole solution gives for the ellipsoid that best fits its band.", "With so narrow a calculated gap, ε∞ and a light band's mass can be far off, and the polarons' values with them.", "The remaining notes are on the crystal's structure and ground state.", "At its size, the gap in r²SCAN is typically 20 to 40% too narrow, by our tests, and can be under half the real one."]}, "run_times": {"this_property": ["r²SCAN DFPT Γ-point phonons, permittivity and Born charges with their ground state (8 atoms, 147 k-points, 256-point k-mesh for the field's response in a reduced basis): 8.1 min on 16 vCPUs (AMD EPYC).", "r²SCAN DFPT permittivity and Born charges with their ground state (8 atoms, 432 k-points, 2,184-point k-mesh for the field's response in a reduced basis): 10 min on 32 vCPUs (AMD EPYC).", "r²SCAN single point with band energies, 2 runs (8 atoms, 147 k-points): 26 s (bands at 49 k-points) and 78 s (bands at 169 k-points) on 4 vCPUs (Intel Xeon).", "Together these used 7.6 vCPU-hours."]}}